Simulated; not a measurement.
{"formula": "C26H36N2O6P2", "space_group": "P-1", "property": "effective masses", "method": {"name": "r²SCAN+rVV10 without spin–orbit coupling or phonons, as the bare bands' conductivity masses, averaged over each edge's carriers at 300 K", "program": "The DFT code and BoltzTraP2 26.3.1"}, "notes": ["A carrier's mass is the harmonic mean over directions.", "The distance to the next band is the least at one k-point, among the states within 0.1 eV of the edge.", "A density-of-states mass gives the effective density of states at 300 K, and can lie under the conductivity mass where a band isn't parabolic.", "Values are capped at 50 mₑ. A heavier mass is only rough, and the interpolation's noise can make it far too light.", "Coordinates of k are in the reciprocal axes of the conventional cell.", "The remaining notes are on the crystal's structure and ground state.", "In a crystal of molecules, the gap in r²SCAN+rVV10 was typically 35 to 45% narrower than by G₀W₀ in our tests."], "values": {"electron_mass_mₑ": 11, "electron_masses_by_direction_mₑ": {"along c": 6.8, "at 8° from the normal to the bc plane": 12, "at 10° from the normal to the ac plane": 29}, "electron_density_of_states_mass_mₑ": 9.7, "effective_density_of_conduction_states_at_300_K_per_cm3": 7.6e+20, "conduction_bottom_at": "near k = (−0.41, 0.07, 0.1)", "distance_to_the_next_conduction_band_eV": 0.0, "hole_mass_mₑ": 37, "hole_masses_by_direction_mₑ": {"at 9° from a": 20, "at 11° from [011]": "over 50", "at 17° from [01−1]": "over 50"}, "hole_density_of_states_mass_mₑ": 10, "effective_density_of_valence_states_at_300_K_per_cm3": 8.3e+20, "valence_top_at": "zone-boundary point k = (0.5, 0.5, 0)", "distance_to_the_next_valence_band_eV": 0.31}, "structure": {"cell": {"a": 6.182, "b": 10.415, "c": 11.441, "alpha": 64.72, "beta": 87.22, "gamma": 72.57}, "sites": [["C", "2i", 0.01, 0.1908, 0.2255], ["C", "2i", 0.0565, 0.1412, 0.1291], ["C", "2i", 0.1104, 0.0969, 0.3514], ["C", "2i", 0.1464, 0.4197, 0.6596], ["C", "2i", 0.2004, 0.2176, 0.5937], ["C", "2i", 0.2033, 0.9992, 0.1579], ["C", "2i", 0.2424, 0.1548, 0.83], ["C", "2i", 0.256, 0.9542, 0.3807], ["C", "2i", 0.2822, 0.2573, 0.6941], ["C", "2i", 0.3039, 0.9047, 0.2838], ["C", "2i", 0.3395, 0.4524, 0.0927], ["C", "2i", 0.4471, 0.3687, 0.013], ["C", "2i", 0.4638, 0.7513, 0.3164], ["H", "2i", -0.0351, 0.434, 0.6668], ["H", "2i", -0.022, 0.2127, 0.0307], ["H", "2i", 0.0163, 0.2383, 0.5932], ["H", "2i", 0.1044, 0.6985, 0.7964], ["H", "2i", 0.0722, 0.1344, 0.427], ["H", "2i", 0.0599, 0.1747, 0.8386], ["H", "2i", 0.1726, 0.492, 0.5608], ["H", "2i", 0.1738, 0.533, 0.0435], ["H", "2i", 0.2374, 0.9603, 0.0829], ["H", "2i", 0.2413, 0.2826, 0.4965], ["H", "2i", 0.2785, 0.0991, 0.6189], ["H", "2i", 0.3153, 0.1727, 0.9046], ["H", "2i", 0.319, 0.038, 0.8489], ["H", "2i", 0.3304, 0.8794, 0.4795], ["H", "2i", 0.3117, 0.3748, 0.1882], ["H", "2i", 0.3255, 0.323, 0.9913], ["H", "2i", 0.4023, 0.7242, 0.9309], ["H", "2i", 0.4457, 0.6754, 0.4157], ["P", "2i", 0.4704, 0.466, 0.7533], ["O", "2i", 0.2109, 0.4721, 0.7478], ["O", "2i", 0.397, 0.6999, 0.2269], ["O", "2i", 0.4663, 0.4183, 0.3589], ["N", "2i", 0.4896, 0.5299, 0.1088]], "relaxed_in": "r²SCAN+rVV10", "starting_structure": "a measured one from the Crystallography Open Database"}, "ground_state": {"method": "r²SCAN+rVV10", "program": "dft", "energy_above_hull_meV_per_atom": 155, "magnetic_order": "none"}, "notes_on_the_results": {"notes": ["Holes, whose edge lies at the zone-boundary point k = (0.5, 0.5, 0): 19.6 mₑ at 9° from a, 51 at 11° from [011] and 95 at 17° from [01−1], with a harmonic mean of 36.9. Their density-of-states mass, with all bands and valleys, is 10.3 mₑ. At the edge's own wavevector, the next band lies 0.34 eV lower. Among the states within 0.1 eV of the edge, that vertical distance falls to about 0.31 eV.", "The remaining notes are on the crystal's structure and ground state.", "Its volume ends 6% smaller than in the measured structure from which it began. The calculation leaves out thermal and zero-point expansion."], "on_the_method": {"known_error": "We have no test on crystals of molecules or on bands as narrow as its electrons' and holes', whose masses depend strongly on the functional, and whose real carriers often hop as small polarons."}}, "run_times": {"this_property": ["r²SCAN+rVV10 single point with band energies, 6 runs (72 atoms, 24 k-points): from 9 s (bands at 1 k-point) to 54 s (bands at 320 k-points) on 16 vCPUs (AMD EPYC), summing to 3.1 min.", "BoltzTraP2, band interpolation and Boltzmann transport (72 atoms, 8 bands, 221 irreducible k-points): 4 s on 4 vCPUs (AMD EPYC).", "Together these used 50 vCPU-minutes."]}}